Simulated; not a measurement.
{"formula": "IrPdAl2", "space_group": "Fm-3m", "property": "orbital make-up of the electronic states", "method": {"name": "r²SCAN, with Löwdin's projections of the states", "program": "our DFT code", "known_error": "In our tests on 61 crystals, our DFT code and VASP agreed within 0.05 eV on a centre and 1 point on a share nine times in ten, but another choice of orbitals often changes a share by 10 to 60% of itself, and typically moves a centre by 0.1 eV, or by 0.3 for an early metal's d and 0.7 for a metal's p."}, "notes": ["Our DFT code projects the states on free atoms' orbitals, made orthogonal by Löwdin's method, and our own script averages over energy, so counts and shares are approximate.", "A shell's centre is the mean energy of the middle 80% of its filled states, over all its element's atoms, and its marks are the means around their 10% and 90% points. Its count includes its share of the bonds, so a formally empty shell has one too.", "Energies are from the Fermi level, and states are counted down to −12 eV, or −17 for Al 3p. A shell may have gaps between its marks, so its centre is a mean and needn't be a level. Weight in a distant band can pull a mark far out, and the centre too.", "Densities of states are of both spins, and are converged to about 5%, except beside narrow peaks and in dips. Those at the Fermi level are averaged over about 0.1 eV, so beside a steep edge they take in its tail.", "The rest of the states lies in shells that aren't named, such as most elements' outer s, or in no orbital, as between the atoms. Most metals' empty p shells aren't projected on, so their neighbours' counts and shares take in part of that weight.", "These states are calculated without spin–orbit coupling, which would split Ir 5d."], "structure": {"cell": {"a": 6.053}, "sites": [["Ir", "4a", 0, 0, 0], ["Pd", "4b", 0.5, 0.5, 0.5], ["Al", "8c", 0.25, 0.25, 0.25]], "relaxed_in": "r²SCAN", "starting_structure": "a calculated one from the Alexandria database"}, "values": {"filled_shells": {"Ir 5d": {"electrons_per_atom": 8.3, "centre_eV": -3.49, "lower_mark_eV": -6.1, "upper_mark_eV": -1.6}, "Pd 4d": {"electrons_per_atom": 9.3, "centre_eV": -4.4, "lower_mark_eV": -6.5, "upper_mark_eV": -2.3}, "Al 3p": {"electrons_per_atom": 2.1, "centre_eV": -5.03, "lower_mark_eV": -8.7, "upper_mark_eV": -1.5}}, "states_at_the_fermi_level_per_eV_per_atom": 0.4, "mean_states_per_eV_per_atom_in_ranges_from_the_fermi_level": {"−1.5 to 0 eV": 0.29, "−0.3 to 0 eV": 0.42, "0 to 0.3 eV": 0.43, "0 to 1.5 eV": 0.33}, "shares_at_the_fermi_level_percent": {"Ir 5d": 35, "Al 3p": 29, "Pd 4d": 20, "the rest": 16}, "states_at_the_fermi_level_per_eV_per_atom_of_its_element": {"Ir 5d": 0.57, "Pd 4d": 0.32, "Al 3p": 0.23}}, "ground_state": {"method": "r²SCAN", "program": "our DFT code", "energy_above_hull_meV_per_atom": 68, "magnetic_order": "none"}, "notes_on_the_results": {"notes": ["Within 1.5 eV of the Fermi level the density of states, per eV and atom and averaged over about 0.1 eV, is highest (0.44) at −0.30 eV. Within 1.5 eV of the Fermi level it is lowest (0.13) at −0.95 eV."]}, "run_times": {"this_property": ["Our DFT code, r²SCAN single point with density of states (4 atoms, 10×10×10 k-mesh, 19×19×19 k-mesh for the density of states): 8 s on 4 vCPUs (Intel Xeon)."]}}